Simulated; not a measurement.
{"formula": "Sc2HfRu2", "space_group": "Cmmm", "property": "relaxed structure and formation energy", "method": {"name": "r²SCAN", "program": "dft", "known_error": "On alloys and other crystals with few anions or none in our tests, it missed measured formation enthalpies by 0.05 eV per atom and volumes by 1.5% on average. Its competing phases and elements may have used any of our builds. Put on one zero, their energies agreed within 0.13 meV per atom in nine of ten, but about one magnetic run in fifty ended in another state."}, "notes": ["A learned potential took the relaxation's first steps, and DFT finished it. No distortion of lower symmetry was looked for, except any that an order of spins or orbitals brings, so the crystal may be unstable against one.", "The values with spin–orbit coupling rest on a further run, with no atom moved. All the others leave it out.", "The hull is built from a list of measured and predicted phases of these elements, in the same method. Most of those were relaxed by a learned potential and then loosely by DFT, which in a few left the potential's cell as it was.", "In our tests the cohesive energies of 22 transition metals missed by 0.4 eV per atom on average, and a compound carries its elements' errors in proportion.", "The states at the Fermi level are averaged over about 0.1 eV.", "The formation energy is relative to hcp Sc (ferromagnetic in r²SCAN, unlike the real metal; the moments lower that metal by about 40 meV per Sc atom), hcp Hf and hcp Ru.", "Our list of phases has no other structure of this formula, so none was compared."], "values": {"formation_energy_eV_per_atom": -0.577, "energy_above_hull_meV_per_atom": 77, "cohesive_energy_eV_per_atom": 5.98, "band_gap_eV": 0.0, "states_at_fermi_level_per_eV_per_atom": 0.4, "unenhanced_sommerfeld_coefficient_mJ_per_K2_per_mol_of_atoms": 0.95, "density_g_per_cm3": 7.99, "volume_Å3_per_atom": 19.55, "magnetic_order": "none", "formation_energy_with_spin_orbit_eV_per_atom": -0.579, "band_gap_with_spin_orbit_eV": 0.0, "states_at_fermi_level_with_spin_orbit_per_eV_per_atom": 0.4, "dimensions_of_bonding": 3, "is_polar": false, "nearest_neighbours_Å": {"Sc–Ru": 2.74, "Hf–Ru": 2.78}, "neighbours": {"Sc": "4 Ru at 2.74 Å, 6 Sc (2 at 3.17, 2 at 3.20 and 2 at 3.61 Å) and 1 Hf at 3.20 Å", "Hf": "8 Ru at 2.78 Å, 4 Hf (2 at 3.17 and 2 at 3.20 Å) and 2 Sc at 3.20 Å", "Ru": "4 Sc at 2.74 Å, 4 Hf at 2.78 Å and 5 Ru (2 at 3.17, 2 at 3.20 and 1 at 3.28 Å)"}, "lowest_mixture_of_other_formulas": [{"formula": "ScHf5Ru6", "space_group": "Cmmm", "share_of_atoms": 0.48, "formation_energy_eV_per_atom": -0.853, "structure_is_from": "Alexandria"}, {"formula": "Sc2Ru", "space_group": "I4/mmm", "share_of_atoms": 0.32, "formation_energy_eV_per_atom": -0.506, "structure_is_from": "OQMD"}, {"formula": "Sc11Ru4", "space_group": "Fm-3m", "share_of_atoms": 0.2, "formation_energy_eV_per_atom": -0.411, "structure_is_from": "the Materials Project"}], "energy_above_that_mixture_meV_per_atom": 77}, "structure": {"cell": {"a": 3.196, "b": 19.278, "c": 3.172}, "sites": [["Sc", "4i", 0, 0.166, 0], ["Hf", "2a", 0, 0, 0], ["Ru", "4j", 0, 0.415, 0.5]], "relaxed_in": "r²SCAN", "before_relaxation": {"source": "a calculated one from the Alexandria database", "space_group": "Cmmm", "cell": {"a": 3.197, "b": 19.29, "c": 3.173}, "sites": [["Sc", "4i", 0, 0.1679, 0], ["Hf", "2a", 0, 0, 0], ["Ru", "4j", 0, 0.4143, 0.5]]}}, "notes_on_the_results": {"notes": ["No lower state came from starting with parallel or opposed spins."]}, "run_times": {"relaxation_and_ground_state": ["The learned potential PET-MAD, first guess at the structure, which DFT may not use (5 atoms): 12 s on 4 vCPUs (AMD EPYC).", "r²SCAN single point, 12 runs: from 8 s (5 atoms, 324 k-points, light settings) to 38 s (10 atoms, 240 k-points, spin-polarised, light settings) on 4 vCPUs (Intel Xeon), summing to 3.5 min.", "r²SCAN single point, 2 runs (10 atoms, spin-polarised, light settings): 9 s (168 k-points) and 12 s (162 k-points) on 16 vCPUs (AMD EPYC).", "r²SCAN relaxation (5 atoms, 384 k-points, 6 steps): 33 s on 4 vCPUs (Intel Xeon).", "r²SCAN single point with band energies (5 atoms, 528 k-points, bands at 393 k-points): 17 s on 4 vCPUs (Intel Xeon).", "r²SCAN single point with density of states (5 atoms, 243 k-points, 1,944-point k-mesh for the density of states): 13 s on 4 vCPUs (Intel Xeon).", "r²SCAN+SOC single point with density of states (5 atoms, 243 k-points, 1,944-point k-mesh for the density of states): 18 s on 16 vCPUs (AMD EPYC).", "Together these used 29 vCPU-minutes."]}}